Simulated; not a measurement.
{"formula": "Ac2CdMnO6", "space_group": "C2/m", "property": "Bader charges", "method": {"name": "r²SCAN+U (U = 1.7 eV on Mn), with Bader's analysis of the density", "program": "our DFT code", "known_error": "In our tests on over 100 crystals, our DFT code's and VASP's mean charges of an element differed by 0.01 e in the median, and by about 0.3 e at most, in perchlorates, where our DFT code's match a calculation with all the electrons."}, "notes": ["A Bader charge is not an oxidation state: in a salt it's usually smaller, and in an alloy it also counts how the atoms share the space.", "Our own script averages the atoms' charges, and gives any maximum of the density on a bond between two like atoms of a non-metal or metalloid to those atoms.", "The values leave out spin–orbit coupling.", "The remaining notes are on the crystal's structure and ground state.", "In our tests on oxides, the gap in r²SCAN with a U missed measured ones by 0.5 eV on average, and was about as often too wide as too narrow.", "r²SCAN+U can choose the wrong magnetic order, or give one to a crystal that really has none."], "structure": {"cell": {"a": 9.891, "b": 5.69, "c": 5.835, "beta": 124.79}, "sites": [["Cd", "2a", 0, 0, 0], ["Mn", "2d", 0, 0.5, 0.5], ["Ac", "4i", 0.2475, 0, 0.7395], ["O", "4i", 0.2721, 0, 0.1909], ["O", "8j", 0.0469, 0.265, 0.3207]], "relaxed_in": "r²SCAN+U (U = 1.7 eV on Mn)", "starting_structure": "a calculated one from the Alexandria database"}, "values": {"mean_charges_e": {"Cd": 1.3, "Mn": 1.99, "Ac": 2.28, "O": -1.31}, "mean_basin_volumes_Å3": {"Cd": 12.7, "Mn": 6.6, "Ac": 20.7, "O": 12.4}}, "ground_state": {"method": "r²SCAN+U", "program": "our DFT code", "energy_above_hull_meV_per_atom": 0, "magnetic_order": "antiferromagnetic"}, "run_times": {"this_property": ["Our DFT code, r²SCAN+U single point with Bader charges (20 atoms, 168 k-points, spin-polarised): 2.0 min on 16 vCPUs (Intel Xeon)."]}}